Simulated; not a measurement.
{"material": "amorphous SiO₂/largely crystalline HfO₂ with an oxide layer of 75% Be and 25% Ge", "family": "dipole layers between amorphous silica and largely crystalline hafnia", "design": {"dopant": "Be", "codopant": "Ge", "share": 25}, "added_cations_1e14_per_cm2": {"Be": 5.44, "Ge": 1.81}, "method": "Learned potentials made this structure. NEP89 quenched the two films, and PET-MAD relaxed them, and then, with every mass set to 25 u, melted the middle of the stack at 5000 K, held it at 3200 K for 4.5 ps, cooled it to 1400 K in 9 ps and then to 100 K, and relaxed it. r²SCAN at 500 eV (PAW, Γ point, dipole correction) then relaxed it for up to 12 steps, towards 0.12 eV/Å. Atoms tagged 0 stayed where the potentials put them, and those tagged 2 moved as one body. The undoped stacks' and crystalline oxides' values were calculated beforehand in the DFT code, with the same PAW files. A threshold shift is the vacuum step of a blank, which is the same stack with a layer of HfO₂, less this stack's.", "check_against_measurements": "This method missed its check: for six elements, differences between mean shifts were 0.32 V off, where 0.25 was allowed and predicting no change gives 0.44. That supports a large change's direction, and not its size. The other quantities are unchecked. No measured shift was compared for Be. No measured shift was compared for Ge.", "limits": "There is no silicon channel, gate metal or fixed charge, and the layer was put at the interface by hand. The potentials have no explicit long-range electrostatics. PET-MAD's energies favour large dipoles more than r²SCAN's do, so it probably exaggerates differences between layers. The slab's free faces can set its gap. The melt's height is fixed by an assumed volume for each oxide, which the added thickness mostly repeats.", "note": "This is one small glass. Its step scatters from glass to glass by 0.6 to 1.2 V, depending on the layer, so only the mean of many is a prediction. A state's shares are as the DFT code divides it among the atoms, and another division would give other shares.", "zero_of_the_shifts": "The blank only adds HfO₂ to HfO₂, which should shift nothing, yet its vacuum step lies 0.26 ± 0.05 V from that of the stack with no layer, for an unknown cause. So the zero of these shifts is unsure by about that much, and those from the blank were mostly more negative than the measured ones.", "threshold_shift_of_all_cells_V": {"mean": 0.095, "standard_error": 0.079, "cells": 124, "mean_from_the_stack_with_no_layer": 0.355}, "r2SCAN": {"vacuum_step_hafnia_less_silica_eV": -0.028, "slab_gap_eV": 4.379, "highest_filled_state_shares": {"Si": 0.0, "O": 0.95, "Hf": 0.04, "Ge": 0.0, "Be": 0.0}, "lowest_empty_state_shares": {"Si": 0.0, "O": 0.36, "Hf": 0.63, "Ge": 0.01, "Be": 0.0}, "threshold_shift_V": -0.368, "largest_force_left_eV_per_angstrom": 0.116, "dopants": {"Be": {"effective_coordination_number": 3.14, "oxygen_bond_angstrom": 1.58, "share_of_its_oxygens_on_Si": 0.78, "share_of_its_oxygens_on_Hf": 0.39}, "Ge": {"effective_coordination_number": 4.38, "oxygen_bond_angstrom": 1.808, "share_of_its_oxygens_on_Si": 0.4, "share_of_its_oxygens_on_Hf": 0.6}}, "Si_O_Si_bridges": 38, "oxygens_on_one_Si": 21, "O_O_bonds": 0}, "structure_from_the_learned_potentials": {"cell_angstrom": [10.5, 10.5, 29.0], "elements": "Si O O Si Si Si Si O O Si Si O Si O O O O O O Si O O Si O O O O Si O Si O Si O O O O O O Si O O O Si O Si O Si Si O Si O Si Si O O Si O O O O O O O Si O Si O O O O O O O O O O Hf O O O O O O Hf Hf O Hf Hf Hf Hf O Hf O O Hf Hf Hf O O O O O O Hf Hf O O O O O O O Hf O O Hf O O O O O Hf O Hf O O O O O O O Hf O Hf O Hf Hf O O O Hf O Hf Hf Ge O Be Be Be Ge O O O O Be Be O O O O Be O", "tags": "111001111100101010001101100110101000101010111000011100101001101101110101111211211211111112111211211121221121112122111221211122121221121121112211111111111111111111", "positions_angstrom": [[9.439, 6.661, 15.019], [8.092, 3.163, 16.569], [4.312, 7.242, 11.133], [3.596, 3.694, 6.674], [5.059, 10.08, 8.494], [0.282, 4.73, 13.026], [1.933, 6.262, 14.717], [7.754, 0.413, 11.065], [9.212, 8.082, 14.137], [1.85, 8.72, 12.971], [6.963, 6.134, 8.261], [6.933, 4.547, 8.552], [9.157, 10.178, 11.109], [4.485, 0.013, 5.283], [4.901, 6.178, 14.038], [4.47, 0.942, 7.797], [3.917, 2.679, 13.654], [0.477, 1.61, 7.94], [4.698, 9.013, 7.346], [1.615, 8.083, 7.132], [2.498, 7.494, 13.861], [10.155, 5.798, 9.402], [4.222, 6.594, 6.626], [0.575, 4.482, 11.497], [7.986, 3.555, 10.929], [10.227, 4.294, 7.283], [6.672, 10.283, 8.66], [4.404, 8.866, 11.25], [6.126, 1.184, 15.516], [5.058, 1.201, 6.28], [0.398, 3.591, 16.177], [3.952, 9.093, 5.882], [10.015, 10.402, 9.766], [4.401, 7.62, 5.346], [2.312, 8.982, 5.923], [0.42, 6.954, 7.06], [8.963, 9.891, 16.441], [8.428, 6.353, 7.558], [4.424, 3.462, 9.763], [5.656, 6.439, 7.369], [9.935, 10.484, 12.47], [4.059, 3.789, 8.221], [4.733, 2.422, 12.306], [3.739, 2.58, 11.001], [7.301, 3.257, 9.515], [4.502, 2.638, 5.83], [7.608, 0.792, 7.761], [0.862, 3.185, 7.758], [8.03, 2.126, 8.632], [7.218, 7.814, 11.027], [1.261, 9.721, 14.135], [0.958, 5.085, 10.066], [9.959, 5.845, 7.799], [2.048, 3.235, 6.657], [8.7, 8.464, 11.29], [10.395, 0.1, 8.194], [6.91, 7.218, 9.539], [1.39, 3.783, 9.184], [3.802, 5.15, 6.025], [4.303, 9.677, 9.858], [3.198, 9.348, 12.212], [8.996, 0.065, 7.332], [4.304, 0.059, 17.492], [3.284, 1.973, 14.938], [0.916, 9.347, 7.933], [0.666, 2.037, 15.802], [5.814, 2.65, 9.764], [6.061, 8.975, 11.603], [6.688, 1.162, 6.445], [2.088, 6.186, 10.104], [2.917, 7.122, 7.541], [7.06, 6.565, 12.036], [0.771, 6.032, 18.57], [9.591, 2.38, 18.649], [1.383, 3.563, 19.171], [6.778, 0.314, 23.717], [5.344, 5.707, 12.271], [1.346, 8.71, 18.974], [8.708, 6.09, 22.077], [9.174, 7.7, 19.801], [1.212, 1.056, 16.944], [9.972, 4.05, 21.335], [3.65, 2.704, 16.318], [8.28, 1.13, 17.593], [8.198, 8.512, 17.871], [5.786, 3.719, 12.31], [2.305, 10.359, 18.164], [7.513, 5.2, 17.201], [0.207, 2.371, 20.405], [5.306, 5.89, 22.586], [6.541, 8.426, 19.624], [5.611, 2.431, 20.839], [5.588, 4.876, 16.34], [3.618, 9.482, 22.545], [5.68, 10.238, 19.068], [10.35, 6.052, 20.678], [7.644, 7.668, 21.37], [3.767, 10.221, 19.806], [1.332, 0.774, 19.666], [4.128, 2.537, 19.475], [6.69, 4.892, 23.56], [1.705, 4.964, 13.804], [0.41, 7.591, 21.841], [5.538, 9.933, 22.526], [5.229, 6.525, 19.229], [7.512, 10.437, 13.68], [7.452, 2.757, 21.627], [6.366, 6.105, 20.872], [6.541, 1.623, 18.674], [3.924, 7.293, 20.503], [2.03, 2.553, 21.461], [8.873, 5.151, 18.658], [2.782, 0.625, 21.289], [6.104, 7.961, 22.697], [9.641, 1.568, 15.317], [9.334, 10.113, 14.346], [6.279, 4.509, 18.745], [6.423, 0.346, 20.909], [4.664, 4.177, 21.563], [5.231, 8.675, 15.369], [3.551, 6.622, 23.088], [2.896, 4.146, 20.461], [2.112, 9.029, 16.54], [2.0, 7.308, 17.63], [8.586, 9.348, 21.988], [9.93, 0.882, 21.432], [3.992, 7.499, 17.802], [8.943, 2.477, 23.666], [0.698, 8.116, 12.072], [1.879, 5.716, 21.054], [4.498, 1.368, 22.113], [10.474, 4.227, 17.975], [6.715, 9.848, 17.37], [8.22, 1.006, 22.547], [8.82, 7.097, 16.543], [10.254, 9.441, 20.612], [8.344, 4.133, 22.762], [7.53, 2.668, 13.747], [0.543, 6.606, 15.555], [8.928, 10.187, 18.977], [2.501, 7.749, 21.844], [1.497, 9.68, 21.593], [4.774, 3.557, 17.753], [4.891, 6.799, 15.958], [8.733, 3.319, 14.873], [3.57, 0.328, 15.052], [6.787, 0.041, 12.179], [2.275, 9.868, 15.268], [6.697, 1.268, 14.055], [5.198, 10.291, 15.971], [9.955, 3.503, 13.612], [9.902, 6.101, 13.278], [5.655, 1.123, 12.588], [3.748, 5.011, 18.727], [3.523, 6.212, 10.249], [7.346, 3.239, 12.263], [4.465, 4.982, 10.407], [6.504, 6.986, 17.506], [2.903, 6.113, 16.006], [1.704, 2.009, 14.589], [9.852, 7.622, 12.603], [8.536, 5.192, 15.206]]}, "structure_after_r2SCAN": {"cell_angstrom": [10.5, 10.5, 29.0], "elements": "Si O O Si Si Si Si O O Si Si O Si O O O O O O Si O O Si O O O O Si O Si O Si O O O O O O Si O O O Si O Si O Si Si O Si O Si Si O O Si O O O O O O O Si O Si O O O O O O O O O O Hf O O O O O O Hf Hf O Hf Hf Hf Hf O Hf O O Hf Hf Hf O O O O O O Hf Hf O O O O O O O Hf O O Hf O O O O O Hf O Hf O O O O O O O Hf O Hf O Hf Hf O O O Hf O Hf Hf Ge O Be Be Be Ge O O O O Be Be O O O O Be O", "tags": "111001111100101010001101100110101000101010111000011100101001101101110101111211211211111112111211211121221121112122111221211122121221121121112211111111111111111111", "positions_angstrom": [[9.414, 6.691, 14.969], [8.062, 3.21, 16.525], [4.321, 7.241, 11.127], [3.596, 3.694, 6.674], [5.059, 10.08, 8.494], [0.27, 4.754, 12.998], [1.913, 6.285, 14.693], [7.747, 0.421, 11.041], [9.206, 8.117, 14.087], [1.85, 8.744, 12.954], [6.963, 6.134, 8.261], [6.933, 4.547, 8.552], [9.153, 10.196, 11.098], [4.485, 0.013, 5.283], [4.875, 6.198, 13.991], [4.47, 0.942, 7.797], [3.908, 2.692, 13.617], [0.477, 1.61, 7.94], [4.698, 9.013, 7.346], [1.615, 8.083, 7.132], [2.488, 7.522, 13.85], [10.162, 5.804, 9.398], [4.222, 6.594, 6.626], [0.548, 4.471, 11.474], [7.984, 3.56, 10.918], [10.227, 4.294, 7.283], [6.672, 10.283, 8.66], [4.412, 8.865, 11.248], [6.125, 1.213, 15.478], [5.058, 1.201, 6.28], [0.405, 3.63, 16.134], [3.952, 9.093, 5.882], [10.022, 10.404, 9.761], [4.401, 7.62, 5.346], [2.312, 8.982, 5.923], [0.42, 6.954, 7.06], [8.925, 9.933, 16.404], [8.428, 6.353, 7.558], [4.426, 3.461, 9.756], [5.656, 6.439, 7.369], [9.932, 10.53, 12.449], [4.059, 3.789, 8.221], [4.728, 2.422, 12.28], [3.733, 2.575, 10.976], [7.297, 3.256, 9.509], [4.502, 2.638, 5.83], [7.608, 0.792, 7.761], [0.862, 3.185, 7.758], [8.03, 2.126, 8.632], [7.225, 7.818, 11.024], [1.253, 9.746, 14.11], [0.96, 5.085, 10.063], [9.959, 5.845, 7.799], [2.048, 3.235, 6.657], [8.702, 8.481, 11.273], [10.395, 0.1, 8.194], [6.909, 7.215, 9.538], [1.39, 3.783, 9.184], [3.802, 5.15, 6.025], [4.306, 9.666, 9.852], [3.212, 9.358, 12.205], [8.996, 0.065, 7.332], [4.264, 0.086, 17.431], [3.254, 1.989, 14.89], [0.916, 9.347, 7.933], [0.652, 2.078, 15.748], [5.813, 2.645, 9.746], [6.068, 8.974, 11.593], [6.688, 1.162, 6.445], [2.096, 6.176, 10.126], [2.917, 7.122, 7.541], [7.08, 6.571, 12.037], [0.709, 6.071, 18.516], [9.547, 2.426, 18.591], [1.322, 3.617, 19.119], [6.708, 0.368, 23.66], [5.36, 5.713, 12.25], [1.31, 8.743, 18.934], [8.638, 6.145, 22.02], [9.103, 7.748, 19.744], [1.203, 1.078, 16.868], [9.902, 4.104, 21.279], [3.613, 2.737, 16.262], [8.224, 1.178, 17.557], [8.152, 8.549, 17.81], [5.778, 3.719, 12.277], [2.264, 10.39, 18.126], [7.468, 5.24, 17.151], [0.145, 2.421, 20.358], [5.235, 5.945, 22.53], [6.463, 8.47, 19.577], [5.541, 2.493, 20.783], [5.546, 4.931, 16.296], [3.548, 9.536, 22.488], [5.622, 10.281, 19.015], [10.282, 6.1, 20.627], [7.574, 7.723, 21.314], [3.709, 10.289, 19.746], [1.277, 0.83, 19.605], [4.06, 2.6, 19.422], [6.62, 4.946, 23.504], [1.698, 4.996, 13.762], [0.34, 7.646, 21.784], [5.468, 9.987, 22.47], [5.178, 6.581, 19.179], [7.514, 10.461, 13.652], [7.382, 2.811, 21.571], [6.302, 6.155, 20.818], [6.486, 1.67, 18.624], [3.85, 7.347, 20.436], [1.96, 2.608, 21.405], [8.817, 5.186, 18.598], [2.712, 0.68, 21.233], [6.033, 8.015, 22.64], [9.623, 1.611, 15.282], [9.334, 10.143, 14.326], [6.219, 4.551, 18.689], [6.353, 0.4, 20.853], [4.594, 4.232, 21.507], [5.222, 8.713, 15.294], [3.481, 6.676, 23.032], [2.825, 4.203, 20.413], [2.088, 9.042, 16.504], [1.979, 7.332, 17.61], [8.516, 9.402, 21.932], [9.86, 0.936, 21.375], [3.978, 7.557, 17.742], [8.872, 2.532, 23.61], [0.704, 8.145, 12.047], [1.808, 5.771, 20.998], [4.428, 1.422, 22.057], [10.424, 4.267, 17.918], [6.667, 9.892, 17.322], [8.15, 1.061, 22.491], [8.783, 7.146, 16.476], [10.181, 9.49, 20.569], [8.274, 4.188, 22.705], [7.52, 2.685, 13.715], [0.514, 6.622, 15.513], [8.857, 10.234, 18.933], [2.431, 7.804, 21.788], [1.426, 9.735, 21.536], [4.704, 3.625, 17.704], [4.864, 6.852, 15.909], [8.714, 3.35, 14.837], [3.551, 0.352, 15.002], [6.797, 0.056, 12.17], [2.263, 9.899, 15.248], [6.701, 1.29, 14.034], [5.189, 10.32, 15.93], [9.948, 3.533, 13.595], [9.889, 6.126, 13.238], [5.653, 1.128, 12.554], [3.678, 5.079, 18.678], [3.532, 6.202, 10.261], [7.331, 3.238, 12.24], [4.473, 4.981, 10.392], [6.482, 7.038, 17.453], [2.882, 6.138, 15.978], [1.676, 2.034, 14.522], [9.86, 7.652, 12.581], [8.504, 5.228, 15.156]]}, "run_times": ["melt and quench of 2 cells with the learned potential PET-MAD, 64 runs (162 atoms): 2,275 to 5,627 s each on 4 vCPUs (AMD EPYC, Intel Xeon).", "r²SCAN relaxation, 128 runs (162 atoms): 109 to 960 s each on 16 vCPUs (AMD EPYC, Intel Xeon).", "HSE06 single point, 4 runs (162 atoms): 334 to 816 s each on 16 vCPUs (AMD EPYC, Intel Xeon)."]}